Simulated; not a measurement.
{"formula": "SmTaO4", "space_group": "P2/c", "property": "electric field gradients and quadrupole couplings", "method": {"name": "r²SCAN", "program": "our DFT code", "known_error": "In our tests on 74 crystals, 83 quadrupole couplings of various elements lay typically 10% from the measured ones, and within 25% four times in five, though small ones can be far off."}, "notes": ["The gradients are for atoms at rest. Vzz is the tensor's principal value of largest size. A coupling is the size of eQVzz/h, for the isotope's tabulated quadrupole moment Q (Stone, IAEA, INDC(NDS)-0833, 2021). A site's number counts its element's sites in the structure's order.", "Spin–orbit coupling is left out, which can move the gradients at and beside Ta. In our tests it moved some heavy elements' by next to nothing, and Bi's in Bi₂Se₃ by over half.", "Any hyperfine field from the 4f moments of Sm is left out.", "The remaining notes are on the crystal's structure and ground state.", "Sm is calculated as trivalent, with its 4f electrons held in the core, so their moment and levels are left out. Its PAW file is pslibrary's, regenerated with an added f projector that was set by agreement with VASP.", "Sm's empty 4f level may really lie below the conduction band, and narrow the gap.", "The gap in r²SCAN is usually too narrow, unless a real 4f level lies inside it.", "The ground state's values with spin–orbit coupling are our DFT code's without it, plus the changes that VASP finds in r²SCAN, since our DFT code can't add it with our PAW files that hold 4f electrons in the core."], "caution": "Some of these results are doubtful; see the notes after them.", "structure": {"cell": {"a": 5.195, "b": 5.54, "c": 5.388, "beta": 96.7}, "sites": [["Sm", "2e", 0, 0.2355, 0.25], ["Ta", "2f", 0.5, 0.6905, 0.25], ["O", "4g", 0.255, 0.089, 0.6063], ["O", "4g", 0.2721, 0.4383, 0.99]], "relaxed_in": "r²SCAN", "starting_structure": "a calculated one from the Materials Project"}, "values": {"sites": {"Sm": {"Vzz_1e21_V_per_m2": null}, "Ta": {"Vzz_1e21_V_per_m2": -28.9, "asymmetry": 0.24, "isotope": "181Ta", "quadrupole_coupling_size_MHz": 2213, "highest_NQR_line_MHz": 471}, "O1": {"Vzz_1e21_V_per_m2": -1.07, "asymmetry": 0.82, "Vzz_axis": "at 69° to its shortest bond (to Ta)", "isotope": "17O", "quadrupole_coupling_size_MHz": 0.664, "highest_NQR_line_MHz": 0.181}, "O2": {"Vzz_1e21_V_per_m2": -1.76, "asymmetry": 0.99, "isotope": "17O", "quadrupole_coupling_size_MHz": 1.09, "highest_NQR_line_MHz": 0.289}}}, "ground_state": {"method": "r²SCAN", "program": "our DFT code", "energy_above_hull_meV_per_atom": 0, "magnetic_order_without_4f_moments": "none"}, "notes_on_the_results": {"notes": ["In 10²¹ V/m², Vzz comes out as −7.19 (asymmetry 0.27) at Sm. That isn't given as a value, since the 4f electrons are frozen as a round shell, which leaves out their own gradient.", "By Löwdin's projections, O1's p orbital along the axis of Vzz holds 1.67 electrons, and the two across it 1.63 each on average; O2's p orbital along the axis of Vzz holds 1.69 electrons, and the two across it 1.66 each on average. These counts move charge from anions to cations, so they compare only between sites with like neighbours, and to about 0.03 electron. In our tests an imbalance of under 0.2 electron followed the gradient poorly.", "Where the asymmetry is near 1, Vzz's sign and axis say little."]}, "run_times": {"this_property": ["Our DFT code, r²SCAN single point with electric field gradients (12 atoms, 240 k-points): 13 s on 4 vCPUs (AMD EPYC).", "Our DFT code, r²SCAN single point (12 atoms, 240 k-points): 20 s on 4 vCPUs (AMD EPYC).", "Together these used 2.2 vCPU-minutes."]}}